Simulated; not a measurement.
{"formula": "Mg2RhGe2", "space_group": "P4/mbm", "property": "electric field gradients and quadrupole couplings", "method": {"name": "r²SCAN", "program": "dft", "known_error": "In our tests on 74 crystals, 83 quadrupole couplings of various elements lay typically 10% from the measured ones, and within 25% four times in five, though small ones can be far off."}, "notes": ["The gradients are for atoms at rest. Vzz is the tensor's principal value of largest size. A coupling is the size of eQVzz/h, for the isotope's tabulated quadrupole moment Q (Stone, IAEA, INDC(NDS)-0833, 2021)."], "caution": "Some of these results are doubtful; see the notes after them.", "values": {"sites": {"Mg": {"Vzz_1e21_V_per_m2": -0.26, "asymmetry": 0.01, "Vzz_axis": "along c", "isotope": "25Mg", "quadrupole_coupling_size_MHz": 1.24, "highest_NQR_line_MHz": 0.371}, "Rh": {"Vzz_1e21_V_per_m2": 6.76, "asymmetry": 0.0}, "Ge": {"Vzz_1e21_V_per_m2": -8.08, "asymmetry": 0.56, "isotope": "73Ge", "quadrupole_coupling_size_MHz": 38.3, "highest_NQR_line_MHz": 6.22}}}, "structure": {"cell": {"a": 6.424, "c": 4.134}, "sites": [["Mg", "4g", 0.1755, 0.6755, 0], ["Rh", "2b", 0, 0, 0.5], ["Ge", "4h", 0.3641, 0.8641, 0.5]], "relaxed_in": "r²SCAN", "starting_structure": "a calculated one from the Alexandria database"}, "ground_state": {"method": "r²SCAN", "program": "dft", "energy_above_hull_meV_per_atom": 45, "magnetic_order": "none"}, "notes_on_the_results": {"notes": ["At Rh and Ge, a coarser mesh of k-points may change the gradient by up to a quarter, or by 0.04 × 10²¹ V/m² where it is small.", "The remaining notes are on the crystal's structure and ground state.", "Another structure of this formula, one from Alexandria in space group C2/m, lies 9 meV per atom below the crystal."]}, "run_times": {"this_property": ["r²SCAN single point with electric field gradients (10 atoms, 2,268 k-points): 13 s on 16 vCPUs (AMD EPYC).", "r²SCAN single point with electric field gradients (10 atoms, 1,078 k-points): 18 s on 4 vCPUs (AMD EPYC).", "Together these used 4.7 vCPU-minutes."]}}